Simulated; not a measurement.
{"series": "Loss of an alkene from X in Ta(NtBu)X3, in the gas", "what_changes": "the ligand X", "about": "These values are gathered from the members' own records, and the series may have further members that aren't given here. A pair of members is compared in the methods that have both. The methods disagree on it if two put it in opposite orders, each by more than any stated margin, and it's otherwise too close to tell if one is within that margin. Signs are counted likewise. A percentage is null where the mean size is within the margin. Agreement between methods doesn't show that they're right.", "quantities": [{"quantity": "the reaction's enthalpy at 298 K, in kJ/mol", "methods_and_checks": ["Single points, in Gaussian bases, on PBE0-D3(BJ) structures, with shared vibrational and spin–orbit terms. CCSD(T) is in a triple-zeta basis, with MP2's correction to quadruple zeta. A member may never have been made. The check that follows covers only the members that are marked as within it. On 16 measured enthalpies of reductive elimination (of H2, CH4, SiH4 or a halogen, mostly from groups 13 and 14), ωB97M-V is off by a mean of 11 kJ/mol (3.7%), and passes the marks that were set beforehand."], "members": [{"member": "Ta(NtBu)(NEtMe)3 (X = NEtMe, ethylmethylamido)", "ωB97M-V": 82.4, "PBE0-D3(BJ)": 94.9, "r²SCAN-D4": 86.4, "ωB97M(2)": 86.8}, {"member": "Ta(NtBu)(NEt2)3 (X = NEt2, diethylamido)", "ωB97M-V": 78.0, "PBE0-D3(BJ)": 90.1, "r²SCAN-D4": 80.7, "ωB97M(2)": 81.4}, {"member": "Ta(NtBu)(OiPr)3 (X = OiPr, isopropoxo)", "ωB97M-V": 74.1, "PBE0-D3(BJ)": 82.6, "r²SCAN-D4": 76.8, "ωB97M(2)": 77.7}, {"member": "Ta(NtBu)(OtBu)3 (X = OtBu, tert-butoxo)", "ωB97M-V": 78.2, "PBE0-D3(BJ)": 81.9, "r²SCAN-D4": 78.0, "ωB97M(2)": 82.6}], "agreement": {"margin": 4.0, "all methods": {"on_each_member's_sign": {"agree": 4, "disagree": 0}, "on_each_pair's_order": {"agree": 3, "disagree": 0, "too_close_to_tell": 3}}, "PBE0-D3(BJ) against ωB97M-V": {"on_each_member's_sign": {"agree": 4, "disagree": 0}, "on_each_pair's_order": {"agree": 3, "disagree": 0, "too_close_to_tell": 3}, "mean_difference": 9.2, "mean_absolute_difference_as_percent_of_the_mean_size": 11.8, "mean_absolute_difference_in_changes_between_members_as_percent_of_their_mean_size": 119.5}, "r²SCAN-D4 against ωB97M-V": {"on_each_member's_sign": {"agree": 4, "disagree": 0}, "on_each_pair's_order": {"agree": 3, "disagree": 0, "too_close_to_tell": 3}, "mean_difference": 2.3, "mean_absolute_difference_as_percent_of_the_mean_size": 3.1, "mean_absolute_difference_in_changes_between_members_as_percent_of_their_mean_size": 50.2}, "ωB97M(2) against ωB97M-V": {"on_each_member's_sign": {"agree": 4, "disagree": 0}, "on_each_pair's_order": {"agree": 4, "disagree": 0, "too_close_to_tell": 2}, "mean_difference": 3.95, "mean_absolute_difference_as_percent_of_the_mean_size": 5.1, "mean_absolute_difference_in_changes_between_members_as_percent_of_their_mean_size": 15.1}}}, {"quantity": "the saddle point's enthalpy over the separate reactants at 298 K, in kJ/mol", "methods_and_checks": ["Single points, in Gaussian bases, on PBE0-D3(BJ) structures, with shared vibrational and spin–orbit terms. CCSD(T) is in a triple-zeta basis, with MP2's correction to quadruple zeta. A member may never have been made. The check that follows covers only the members that are marked as within it. A check on 9 measured activation energies (of β-hydride elimination from alkyls of B, Al and Ga, and of the decay of SiH4, Si2H6 and GeH4) missed its marks, as only 5 gave a saddle in PBE0. With ωB97M-V added for such saddles, 9 of the same cases give one, and ωB97M-V is off by a mean of 10 kJ/mol (6.3%), and most on Si2H6, whose saddle lies under its products. Its changes between like molecules are 83% off, and too few are clear for a verdict."], "members": [{"member": "Ta(NtBu)(NEtMe)3 (X = NEtMe, ethylmethylamido)", "ωB97M-V": 278.2, "PBE0-D3(BJ)": 271.6, "r²SCAN-D4": 267.2, "ωB97M(2)": 277.7}, {"member": "Ta(NtBu)(NEt2)3 (X = NEt2, diethylamido)", "ωB97M-V": 277.7, "PBE0-D3(BJ)": 271.9, "r²SCAN-D4": 267.6, "ωB97M(2)": 278.1}, {"member": "Ta(NtBu)(OiPr)3 (X = OiPr, isopropoxo)", "ωB97M-V": 256.0, "PBE0-D3(BJ)": 248.4, "r²SCAN-D4": 230.5, "ωB97M(2)": 255.2}, {"member": "Ta(NtBu)(OtBu)3 (X = OtBu, tert-butoxo)", "ωB97M-V": 239.5, "PBE0-D3(BJ)": 231.0, "r²SCAN-D4": 213.3, "ωB97M(2)": 241.5}], "agreement": {"margin": 4.0, "all methods": {"on_each_member's_sign": {"agree": 4, "disagree": 0}, "on_each_pair's_order": {"agree": 5, "disagree": 0, "too_close_to_tell": 1}}, "PBE0-D3(BJ) against ωB97M-V": {"on_each_member's_sign": {"agree": 4, "disagree": 0}, "on_each_pair's_order": {"agree": 5, "disagree": 0, "too_close_to_tell": 1}, "mean_difference": -7.12, "mean_absolute_difference_as_percent_of_the_mean_size": 2.7, "mean_absolute_difference_in_changes_between_members_as_percent_of_their_mean_size": 6.6}, "r²SCAN-D4 against ωB97M-V": {"on_each_member's_sign": {"agree": 4, "disagree": 0}, "on_each_pair's_order": {"agree": 5, "disagree": 0, "too_close_to_tell": 1}, "mean_difference": -18.2, "mean_absolute_difference_as_percent_of_the_mean_size": 6.9, "mean_absolute_difference_in_changes_between_members_as_percent_of_their_mean_size": 45.6}, "ωB97M(2) against ωB97M-V": {"on_each_member's_sign": {"agree": 4, "disagree": 0}, "on_each_pair's_order": {"agree": 5, "disagree": 0, "too_close_to_tell": 1}, "mean_difference": 0.275, "mean_absolute_difference_as_percent_of_the_mean_size": 0.4, "mean_absolute_difference_in_changes_between_members_as_percent_of_their_mean_size": 6.7}}}]}